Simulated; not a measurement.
{"material": "amorphous Sb₃₃Sn₁₅Se₅₂", "nominal_atomic_percent": {"Sb": 33.0, "Se": 52.0, "Sn": 15.0}, "how_its_cells_were_made": "A learned potential (a NEP) cooled 6 melts of about 100 atoms (starting temperature 1200 K) at 0.7 to 2.1 K/ps, under 0.3 GPa, and another, PET-MAD, annealed them. VASP, in r²SCAN+rVV10 without spin, then relaxed each glass's atoms and volume at 0 K. The melts were cooled under a load, which was chosen to bring six trial glasses near their measured densities. So fast a quench leaves more disorder than a real glass has, and the composition may really crystallise or unmix.", "remarks": ["Some of these results are doubtful; see the notes after them."], "cell": "Number 5 of 5. One cell's values scatter about the glass's.", "atoms_in_the_cell": {"Sb": 34, "Se": 53, "Sn": 15}, "structure": {"method": "A learned potential's quench, last relaxed in r²SCAN+rVV10 by our DFT code.", "cubic_cell_side_angstrom": 14.461, "positions_angstrom": {"Sb": [[12.36, 7.76, 8.12], [2.1, 9.87, 9.4], [8.22, 4.06, 2.89], [9.8, 6.42, 8.01], [1.17, 4.5, 2.29], [6.18, 13.4, 2.98], [10.82, 2.66, 5.51], [10.74, 9.74, 14.45], [1.06, 3.1, 14.21], [13.88, 5.22, 13.05], [2.54, 0.28, 12.78], [1.92, 12.68, 3.74], [7.92, 3.4, 9.31], [9.32, 6.72, 12.05], [4.41, 3.95, 5.14], [4.56, 9.6, 13.12], [3.34, 8.86, 2.85], [0.22, 2.41, 8.48], [6.14, 7.46, 5.37], [13.66, 11.67, 7.29], [2.57, 5.33, 10.86], [4.65, 2.16, 1.55], [8.94, 14.26, 3.27], [5.41, 12.92, 10.8], [12.13, 11.77, 2.74], [11.9, 3.89, 1.73], [10.66, 14.3, 9.36], [13.3, 14.06, 12.5], [3.78, 3.89, 13.79], [5.77, 7.23, 14.33], [0.07, 10.52, 3.99], [8.96, 9.68, 3.37], [1.39, 7.39, 12.71], [13.24, 5.79, 5.1]], "Se": [[5.14, 0.61, 4.71], [0.19, 4.56, 10.05], [12.52, 1.46, 10.47], [3.03, 6.93, 8.85], [4.36, 12.56, 7.67], [8.55, 8.27, 9.37], [6.07, 1.76, 8.39], [3.09, 6.2, 4.84], [12.38, 8.2, 5.56], [12.47, 14.15, 3.56], [7.14, 12.93, 12.83], [9.64, 1.62, 7.73], [13.78, 2.9, 3.3], [6.39, 4.9, 11.07], [3.32, 11.14, 1.59], [12.1, 13.77, 7.28], [10.73, 5.3, 10.31], [8.31, 1.74, 1.54], [9.39, 4.97, 14.01], [8.73, 1.91, 11.4], [0.77, 13.63, 6.0], [11.12, 12.65, 12.11], [13.23, 6.01, 1.06], [5.66, 9.31, 7.21], [0.21, 8.27, 10.41], [11.59, 8.0, 12.66], [6.46, 11.48, 4.71], [1.57, 9.53, 6.9], [8.76, 7.73, 5.16], [11.58, 10.11, 8.88], [10.89, 5.15, 3.76], [6.35, 5.52, 7.08], [9.48, 12.62, 1.3], [4.8, 1.28, 11.96], [3.33, 6.29, 0.45], [10.87, 8.33, 2.16], [0.34, 8.99, 1.94], [5.93, 8.52, 2.15], [8.04, 12.38, 9.0], [2.04, 0.83, 9.53], [14.0, 12.47, 0.3], [3.09, 12.32, 12.01], [10.41, 11.35, 4.78], [5.73, 4.88, 3.01], [0.41, 12.01, 9.59], [12.14, 4.41, 7.07], [8.23, 9.24, 13.89], [3.57, 14.39, 0.69], [2.73, 2.56, 3.33], [1.96, 3.5, 6.83], [5.8, 10.14, 10.87], [12.25, 1.15, 14.29], [8.25, 2.99, 5.22]], "Sn": [[1.29, 10.46, 14.29], [8.48, 10.95, 11.42], [6.37, 11.06, 0.52], [7.27, 3.44, 13.22], [5.88, 7.25, 9.19], [11.21, 3.13, 12.25], [0.14, 0.17, 1.99], [4.01, 2.74, 9.78], [13.08, 10.35, 11.22], [8.45, 10.25, 7.36], [3.07, 0.33, 6.85], [9.64, 14.43, 13.71], [1.34, 6.1, 6.85], [3.76, 10.82, 5.45], [6.72, 13.7, 6.64]]}}, "density": {"method": "The volume that VASP's r²SCAN+rVV10 gave after the learned potential's quench.", "known_error": "It was about 4% under the measured density in 32 chalcogenide glasses and films.", "g_per_cm3": 5.55}, "thermal_conductivity": {"method": "Calculated by the harmonic theory of Allen and Feldman, in r²SCAN+rVV10 without spin, by our plane-wave PAW DFT code. That relaxed the cell's atoms again at its volume, to 0.003 eV/Å, and found its force constants by perturbation theory, at 300 eV and Γ. They were interpolated to 4×4×4 wavevectors. The long-ranged forces of the Born charges are left out in this cell, and the levels there are smeared by 0.05 eV. A mode's diffusivity sums its couplings to the others by the heat flux, and we gave that sum's delta function a Gaussian's standard deviation of 0.32 meV, which is four spacings of the lower half of the modes. The modes have Bose–Einstein statistics, and the structure is frozen at every temperature. Anharmonicity, the long free paths of sound waves, any electrons' heat and a film's interfaces are left out.", "known_error": "It usually reads low, and it failed its check on changes. For about 35 chalcogenide glasses and films at room temperature, it gave a median of about 0.75 of the measured value, and 0.6 to 1.15 for eight in ten. Most bulk selenides read about 0.7, as did Ge₂Sb₂Te₅, the best-measured film, while one laboratory's films and two Te-rich glasses mostly read high. It followed the changes among bulk Ge–Ga–Se glasses, but among like tellurides it did worse than assuming none. Other temperatures are unchecked, and many such glasses soften or crystallise below 600 K.", "cautions": ["Some of these results are doubtful; see the notes after them."], "at_300_k_w_per_m_k": 0.198, "along_x_y_and_z_at_300_k_w_per_m_k": [0.197, 0.196, 0.202], "by_temperature_w_per_m_k": {"100 K": 0.18, "150 K": 0.19, "200 K": 0.195, "250 K": 0.197, "300 K": 0.198, "400 K": 0.199, "500 K": 0.2, "600 K": 0.2}, "notes_on_the_results": {"cautions": ["In this cell, some interpolated modes away from Γ are imaginary, and are left out.", "Its response to a field was very uneven, or off by over 10% by the program's estimate, so it was run again without the field."]}}, "notes_on_the_results": {"remarks": ["1 of the 6 melts showed Bragg peaks at first, and ended amorphous only when cooled again, faster.", "1 of the 6 melts ended with crystallites or stacked layers, and is left out."]}, "run_times": ["r²SCAN+rVV10 relaxation, perturbation theory with a field and Allen–Feldman sums in our DFT code (102 atoms): 1,133 s on 16 vCPUs (AMD EPYC).", "r²SCAN+rVV10 relaxation, perturbation theory and Allen–Feldman sums in our DFT code (102 atoms): 925 s on 16 vCPUs (AMD EPYC)."]}